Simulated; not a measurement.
{"formula": "Y2Sc5", "space_group": "C2/m", "property": "magnetic ground state among collinear orders", "method": {"name": "r²SCAN", "program": "dft", "known_error": "On metals with no moment on V to Ni or in an f shell in our tests, it told rightly whether a magnet has a net moment or is an antiferromagnet in 4 of 7, gave moments to 7 of 18 that have no magnetic order, and made weak magnets' moments several times too large. Its competing phases and elements may have used any of our builds. Put on one zero, their energies agreed within 0.13 meV per atom in nine of ten, but about one magnetic run in fifty ended in another state."}, "notes": ["The moments are spins alone, and a site's is that within a sphere whose radius is about 0.4 of its atom's shortest bond.", "A label such as Sc1 counts that element's sites, in the structure's order.", "r²SCAN can give a metal moments that are too large, or that the real one lacks, and can choose the wrong order."], "caution": "Some of these results are doubtful; see the notes after them.", "structure": {"cell": {"a": 10.675, "b": 4.89, "c": 7.494, "beta": 97.74}, "sites": [["Y", "4i", 0.4298, 0, 0.28], ["Sc", "2a", 0, 0, 0], ["Sc", "4i", 0.1478, 0, 0.4271], ["Sc", "4i", 0.2872, 0, 0.8541]], "relaxed_in": "r²SCAN", "starting_structure": "a calculated one from the Alexandria database"}, "values": {"magnetic_order": "antiferromagnetic", "kind_of_order_is_decided_in_this_method": true, "net_moment_μB_per_formula_unit": 0.0, "site_moments_μB": {"Y": [0.16, -0.16], "Sc1": [0.69, -0.69], "Sc2": [0.61, -0.61], "Sc3": [0.47, -0.47]}, "list_of_orders": [{"order": "spins opposed in none of the Sc2–Sc3 pairs at 3.28 Å, all of the Sc1–Sc3 pairs at 3.33 Å, all of the Sc2–Sc2 pairs at 3.35 Å, none at 3.37 Å and all of the Sc3–Sc3 pairs at 3.41 Å (0.1 μB on Y)", "energy_meV_per_magnetic_atom": -6.7}, {"order": "spins opposed in all of the Sc2–Sc3 pairs at 3.28 Å, none of the Sc1–Sc3 pairs at 3.33 Å, none of the Sc2–Sc2 pairs at 3.35 Å, none at 3.37 Å and none of the Sc3–Sc3 pairs at 3.41 Å (0.1 μB on Y and 0.3 to 0.6 μB on Sc)", "energy_meV_per_magnetic_atom": 0}, {"order": "spins opposed in all of the Sc1–Sc3 pairs at 3.33 Å and all of the Sc3–Sc3 pairs at 3.41 Å (no moment on Y and 0.4 to 0.6 μB on only 3/5 of the Sc)", "energy_meV_per_magnetic_atom": 4.3}]}, "ground_state": {"method": "r²SCAN", "program": "dft", "energy_above_hull_meV_per_atom": 94}, "notes_on_the_results": {"notes": ["By their coarse meshes of k-points, the list's energies can be several meV off.", "Spins are parallel out to 3.37 Å, and opposed in all of the Sc1–Sc3 pairs at 3.39 Å and in none at 3.42 Å.", "This is the lowest state found from 30 collinear starts. The list's distances and energies, per Sc, are from rougher runs with fewer k-points, on the structure relaxed from parallel spins. The order that ends lowest has none of Sc2–Sc3 at 3.28 Å, all of Sc1–Sc3 at 3.33 Å, all of Sc2–Y at 3.33 Å, all of Sc2–Sc2 at 3.35 Å, none at 3.37 Å and all of Sc3–Sc3 at 3.41 Å opposed. With the two compared states relaxed and with the full k-points, this state lies 13.2 meV per Sc below the state that parallel spins led to. Some spins of a parallel start turned over by themselves, so there is no relaxed parallel state to compare with. The list leaves out further states, from +6.6 up."]}}